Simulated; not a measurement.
{"formula": "Ta2O5", "space_group": "Pmma", "property": "Seebeck coefficient against doping and temperature", "of": {"carriers": "holes"}, "method": {"name": "Boltzmann equation at a constant relaxation time, on r²SCAN's bands with spin–orbit coupling", "program": "The DFT code and BoltzTraP2 26.3.1", "known_error": "In our only tests with gaps over 1 eV in r²SCAN, on three oxides and TiCoSb, whose gaps reach 2.2 eV, it fell short of all 14 measured coefficients, typically by a third."}, "notes": ["BoltzTraP2 interpolated the bands from 265 k-points that symmetry leaves distinct, and misses further points near the edges by about 1 meV.", "Each mass is that of one parabolic band with as many holes and the same conductivity or Seebeck coefficient.", "The values without an axis are for grains of all orientations side by side.", "While one sign of carrier conducts, the coefficient depends on how the relaxation time changes with energy, and not on its length. The second set of values has scattering in proportion to the density of states, which in doped crystals missed measurements by more, nearly always falling short, and sometimes had the wrong sign.", "Doping only moves the Fermi level in the static crystal's bands, which is crude at 10²¹ per cm³. Phonon drag and polarons are left out, and whether the crystal can be so doped or so heated isn't calculated.", "The remaining notes are on the crystal's structure and ground state.", "The gap in r²SCAN is typically 20 to 30% too narrow, by our tests."], "caution": "Some of these results are doubtful; see the notes after them.", "values": {"net_doping_per_cm3": [1e+18, 1e+19, 1e+20, 1e+21], "seebeck_coefficient_microvolt_per_K": {"300 K": [586, 389, 201, 68], "600 K": [688, 490, 295, 128], "900 K": [752, 554, 358, 178]}, "seebeck_coefficient_with_scattering_by_density_of_states_microvolt_per_K": {"300 K": [526, 329, 145, 39], "600 K": [619, 421, 228, 67], "900 K": [676, 478, 282, 104]}, "seebeck_coefficient_by_axis_microvolt_per_K": {"a": {"300 K": [592, 395, 208, 63], "600 K": [680, 482, 286, 99], "900 K": [722, 524, 326, 135]}, "b": {"300 K": [590, 393, 207, 77], "600 K": [701, 503, 309, 143], "900 K": [767, 569, 373, 192]}, "c": {"300 K": [566, 368, 176, 28], "600 K": [646, 448, 253, 96], "900 K": [721, 523, 329, 169]}}, "conductivity_over_relaxation_time_1e18_per_ohm_m_s": {"300 K": [0.015, 0.15, 1.5, 12], "600 K": [0.013, 0.13, 1.3, 11], "900 K": [0.011, 0.11, 1.1, 10]}, "conductivity_over_relaxation_time_by_axis_1e18_per_ohm_m_s": {"a": {"300 K": [0.011, 0.11, 1.1, 9.9], "600 K": [0.0096, 0.096, 0.94, 7.9], "900 K": [0.0075, 0.075, 0.74, 6.0]}, "b": {"300 K": [0.026, 0.26, 2.5, 24], "600 K": [0.024, 0.24, 2.4, 23], "900 K": [0.022, 0.22, 2.2, 21]}, "c": {"300 K": [0.0086, 0.085, 0.8, 3.8], "600 K": [0.0058, 0.058, 0.55, 3.4], "900 K": [0.0042, 0.042, 0.4, 3.1]}}, "fermi_level_below_the_valence_band_top_eV": {"300 K": [-0.11, -0.05, 0.02, 0.15], "600 K": [-0.28, -0.16, -0.04, 0.13], "900 K": [-0.48, -0.3, -0.12, 0.09]}, "conductivity_mass_in_electron_masses": {"300 K": [1.9, 1.9, 1.9, 2.3], "600 K": [2.1, 2.1, 2.2, 2.5], "900 K": [2.5, 2.5, 2.5, 2.8]}, "seebeck_mass_in_electron_masses": {"300 K": [2.1, 2.1, 2.1, 2.3], "600 K": [2.2, 2.3, 2.3, 2.4], "900 K": [2.5, 2.5, 2.5, 2.6]}, "highest_power_factor_over_relaxation_time_1e10_W_per_m_K2_s": {"300 K": 7.0, "600 K": 19, "900 K": 32}, "doping_at_that_power_factor_per_cm3": {"300 K": 4e+20, "600 K": 8e+20, "900 K": 1e+21}, "seebeck_coefficient_at_that_power_factor_microvolt_per_K": {"300 K": 113, "600 K": 142, "900 K": 178}, "gap_of_these_bands_eV": 2.49}, "structure": {"cell": {"a": 7.337, "b": 3.841, "c": 6.178}, "sites": [["Ta", "2a", 0, 0, 0], ["Ta", "2e", 0.25, 0, 0.4677], ["O", "2b", 0, 0.5, 0], ["O", "2e", 0.25, 0, 0.1238], ["O", "2f", 0.25, 0.5, 0.4335], ["O", "4i", 0.0644, 0, 0.6871]], "relaxed_in": "r²SCAN", "starting_structure": "a calculated one from the Materials Project"}, "ground_state": {"method": "r²SCAN", "program": "dft", "energy_above_hull_meV_per_atom": 43, "magnetic_order": "none"}, "notes_on_the_results": {"notes": ["The bands have a gap of 2.49 eV, against a gap of 2.51 eV without spin–orbit coupling.", "Within 0.3 eV of their top, the valence bands have maxima at the zone-boundary point k = (0, 0.5, 0) (one valley) and at the zone-boundary point k = (0, 0.5, 0.5) (one valley, 0.26 eV lower). Here k is in the reciprocal axes of the conventional cell. Valleys with a barrier of under 15 meV between them count as one.", "The highest power factor is sought among the dopings of 10¹⁷ to 10²¹ per cm³ that give the coefficient the carriers' own sign, and leave the Fermi level within 0.5 eV of the gap. At 900 K it is still rising at one of those limits.", "The remaining notes are on the crystal's structure and ground state.", "The crystal lies 43 meV per atom above another structure of this formula, one built by analogy with a form of Nb₂O₅, in space group C2/c.", "Another structure of this formula, one from the Materials Project in space group C2/m, lies 29 meV per atom below the crystal."]}, "run_times": {"this_property": ["r²SCAN+SOC single point with band energies, 3 runs (14 atoms, 48 k-points): from 16 s (bands at 52 k-points) to 23 s (bands at 161 k-points) on 16 vCPUs (AMD EPYC), summing to 59 s.", "BoltzTraP2, band interpolation and Boltzmann transport (14 atoms, 12 bands, 265 irreducible k-points): 5 s on 4 vCPUs (AMD EPYC).", "BoltzTraP2, band interpolation and search for valleys (14 atoms, 12 bands, 265 irreducible k-points): 3 s on 4 vCPUs (AMD EPYC).", "Together these used 16 vCPU-minutes."]}}